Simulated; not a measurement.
{"formula": "HoMnSi", "space_group": "Pnma", "property": "magnetic moments under pressure", "method": {"name": "r²SCAN, from cells of slightly less and more volume with the shape and atoms relaxed, at 0 K", "program": "our DFT code", "known_error": "In our tests of r²SCAN on three strongly magnetic metals, the net moment's fall with pressure was within 12% of the measured one in two of them, but three times too small in YFe₂, and in 29 crystals whose d ln m/d ln V was 1 or more, another meta-GGA found no magnetic order in half, and typically differed by a factor of two in the rest; none of those tests used our PAW files with 4f in the core."}, "notes": ["r²SCAN can give V, Cr or Mn moments that are too large, or that the real metal lacks, and may then make it far too soft. In one test, on ten metals in which a third or more of the atoms were of those elements and had at least 1 μB, three bulk moduli were 24 to 43% below the measured ones, and the rest within 18%.", "The remaining notes are on the crystal's structure and ground state.", "Ho is calculated as trivalent, with its 4f electrons held in the core, so their moment and levels are left out. Its PAW file is pslibrary's, regenerated with an added f projector that was set by agreement with VASP.", "r²SCAN can give a metal moments that are too large, or that the real one lacks, and can choose the wrong order.", "r²SCAN's large moments on Mn made several metals' volumes over 5% too large in our tests."], "caution": "The crystal's structure or ground state is in some doubt; see the notes after the results.", "structure": {"cell": {"a": 6.927, "b": 4.102, "c": 7.91}, "sites": [["Ho", "4c", 0.0179, 0.25, 0.1842], ["Mn", "4c", 0.1455, 0.25, 0.5628], ["Si", "4c", 0.2786, 0.25, 0.8857]], "relaxed_in": "r²SCAN", "starting_structure": "a calculated one from the Materials Project"}, "values": {"log_moment_slope_with_log_volume": 0.71, "hydrostatic_bulk_modulus_GPa": 86.4}, "ground_state": {"method": "r²SCAN", "program": "our DFT code", "energy_above_hull_meV_per_atom": 0, "magnetic_order_without_4f_moments": "antiferromagnetic"}, "notes_on_the_results": {"notes": ["With 2% less and more volume (steps of 0.02 in ln V), and the shape and atoms relaxed, in the same magnetic order, the pressure changes by +1.79 and −1.66 GPa, which is a bulk modulus of 86.4 GPa. Each 1% of volume changes a by 0.29%, b by 0.25% and c by 0.46%.", "The integral of the spin density's size, which is 1.43 μB per atom, changes by −1.45% when squeezed and by +1.38% when stretched, so d ln m/d ln V is 0.71.", "The remaining notes are on the crystal's structure and ground state.", "Learned potentials relaxed some other structures of this formula and put them higher, and DFT didn't calculate them, so one may still be lower."]}, "run_times": {"this_property": ["Our DFT code, r²SCAN relaxation in a fixed cell, 6 runs (12 atoms, 400 k-points, spin-polarised): from 48 s (1 step) to 99 s (4 steps) on 16 vCPUs (AMD EPYC), summing to 7.6 min."]}}